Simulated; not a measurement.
{"material": "amorphous Ca₀.₇Zr₀.₃O₁.₃ on 4H-SiC", "family": "amorphous insulators on GaN and silicon carbide", "design": {"channel": "4H-SiC", "host": "Ca", "guest": "Zr", "share": 0.3, "nitrogen": 0}, "what": "band alignment of amorphous Ca₀.₇Zr₀.₃O₁.₃ on 4H-SiC(0001)", "method": "The line-up is the mean of 10 stacks in r²SCAN, and the insulator's edges are the median of 6 vibrating cells in dielectric-dependent PBE0. All were quenched with the learned potential PET-MAD. The channel's edges are HSE06's, with spin–orbit coupling. The code is our DFT code, but for the channel's lattice and spin–orbit shift and the permittivity, which are VASP's. The interfaces are abrupt, with no interlayer. A stack has a gap if r²SCAN gives it over 0.3 eV at its one k-point. The others are averaged in, and the barriers are unsound if they are the majority. The optical permittivity is from r²SCAN in VASP.", "check_against_measurements": {"summary": "Barriers for holes were compared with 18 photoemission values from three groups, mostly of simple oxides on GaN. A change of insulator within one group's values was 0.63 eV off, against 1.03 eV for predicting no change, but among the metal oxides alone it was hardly better than predicting no change. Barriers for electrons failed the same check (1.6 eV off, no better than no change), and oxynitrides, the interface's own dipole and the other properties are unchecked.", "properties": {"barrier for holes": {"bar": "missed, with an error in a change of 0.63 eV, where 0.5 was allowed and predicting no change gives 1.03", "least_change_taken_as_resolved": "0.65 eV"}}, "failed": {"barrier for electrons": "an error in a change of 1.63 eV, against a bar of 0.50 and 1.60 for predicting no change"}}, "known_limit": "Against 12 measured cases on GaN and SiC, ten of this method's conduction edges were within about 0.8 eV, as often high as low. MgO's was about 3 eV too low, and that of an oxide of Al and Ti 1.5 eV too high. So a change in the barrier for electrons between insulators was no better than predicting none.", "caveats": ["By our own rule, a cell is partly crystallised if its cations' strongest Bragg peak is over half a perfect crystal's. Glassy ones have 0.15 to 0.4 of it, and some lie between.", "The hybrid's gaps of these glasses can miss those of real films by about 2 eV either way. Silica's is 9.9 eV against a measured 8.9 (Afanas'ev and Stesmans, 2000), and MgO's barriers on GaN are 2.3 eV for holes and 0.1 for electrons, against a measured 1.2 and 2.8 (Supardan and colleagues, 2019)."], "percent_of_stacks_with_a_gap": 100.0, "channel_gap_ev": 3.137, "values": {"electron_barrier_ev": -0.135, "hole_barrier_ev": 2.578, "insulator_gap_ev": 5.58, "density_g_cm3": 3.499, "optical_permittivity": 3.397}, "standard_errors_of_sampling": {"electron_barrier_ev": 0.178, "hole_barrier_ev": 0.158, "insulator_gap_ev": 0.129, "density_g_cm3": 0.04, "optical_permittivity": 0.043}, "partly_crystallised_but_counted_with_the_rest": {"stacks": "0 of 10", "cells_of_the_glass": "0 of 6"}, "definitions": "The barrier for holes is the channel's valence edge less the insulator's, and that for electrons is the insulator's conduction edge less the channel's. By our own rule, the glass's valence edge passes over one filled level for every 20 anions, which in oxides usually puts it 0.2 to 0.7 eV under the highest, and with nitrogen can put it further. Its conduction edge passes over up to as many empty levels that are spread over fewer than ten atoms.", "run_times": ["r²SCAN and HSE06 on the channel's crystal in our DFT code (8 atoms): 8 s on 16 vCPUs (Intel Xeon).", "melt, quench and vibrations of the glass with PET-MAD, 6 runs (108 atoms): 2,008 to 2,227 s each on 4 vCPUs (AMD EPYC).", "r²SCAN relaxation of the glass in our DFT code, 6 runs (108 atoms): 171 to 905 s each on 16 vCPUs (Intel Xeon).", "levels of the glass in our DFT code, once with HSE06 and twice with dielectric-dependent PBE0, 6 runs (108 atoms): 386 to 726 s each on 16 vCPUs (Intel Xeon).", "melt and quench of the insulator on the channel with PET-MAD, 10 runs (279 atoms): 789 to 1,570 s each on 16 vCPUs (AMD EPYC, Intel Xeon).", "r²SCAN relaxation of the stack in our DFT code, 10 runs (375 atoms): 189 to 492 s each on 16 vCPUs (Intel Xeon)."]}